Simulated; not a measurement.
{"material": "amorphous SiO₂/largely crystalline HfO₂ with an oxide layer of 75% Nb and 25% Ge", "family": "dipole layers between amorphous silica and largely crystalline hafnia", "design": {"dopant": "Ge", "codopant": "Nb", "share": 75}, "added_cations_1e14_per_cm2": {"Ge": 1.81, "Nb": 5.44}, "method": "Learned potentials made this structure. NEP89 quenched the two films, and PET-MAD relaxed them, and then, with every mass set to 25 u, melted the middle of the stack at 5000 K, held it at 3200 K for 4.5 ps, cooled it to 1400 K in 9 ps and then to 100 K, and relaxed it. r²SCAN at 500 eV (PAW, Γ point, dipole correction) then relaxed it for up to 12 steps, towards 0.12 eV/Å. Atoms tagged 0 stayed where the potentials put them, and those tagged 2 moved as one body. The undoped stacks' and crystalline oxides' values were calculated beforehand in the DFT code, with the same PAW files. A threshold shift is the vacuum step of a blank, which is the same stack with a layer of HfO₂, less this stack's.", "check_against_measurements": "This method missed its check: for six elements, differences between mean shifts were 0.32 V off, where 0.25 was allowed and predicting no change gives 0.44. That supports a large change's direction, and not its size. The other quantities are unchecked. No measured shift was compared for Ge. No measured shift was compared for Nb.", "limits": "There is no silicon channel, gate metal or fixed charge, and the layer was put at the interface by hand. The potentials have no explicit long-range electrostatics. PET-MAD's energies favour large dipoles more than r²SCAN's do, so it probably exaggerates differences between layers. The slab's free faces can set its gap. The melt's height is fixed by an assumed volume for each oxide, which the added thickness mostly repeats.", "note": "This is one small glass. Its step scatters from glass to glass by 0.6 to 1.2 V, depending on the layer, so only the mean of many is a prediction. A state's shares are as the DFT code divides it among the atoms, and another division would give other shares.", "zero_of_the_shifts": "The blank only adds HfO₂ to HfO₂, which should shift nothing, yet its vacuum step lies 0.26 ± 0.05 V from that of the stack with no layer, for an unknown cause. So the zero of these shifts is unsure by about that much, and those from the blank were mostly more negative than the measured ones. This layer's mean shift is negative from the blank and positive from the stack with no layer, so the calculation doesn't show which way it moves a threshold.", "threshold_shift_of_all_cells_V": {"mean": -0.16, "standard_error": 0.061, "cells": 126, "mean_from_the_stack_with_no_layer": 0.1}, "r2SCAN": {"vacuum_step_hafnia_less_silica_eV": -1.775, "slab_gap_eV": 3.47, "highest_filled_state_shares": {"O": 0.96, "Si": 0.0, "Hf": 0.02, "Nb": 0.02, "Ge": 0.0}, "lowest_empty_state_shares": {"O": 0.36, "Si": 0.01, "Hf": 0.09, "Nb": 0.54, "Ge": 0.0}, "threshold_shift_V": 0.148, "largest_force_left_eV_per_angstrom": 0.069, "dopants": {"Ge": {"effective_coordination_number": 4.0, "oxygen_bond_angstrom": 1.745, "share_of_its_oxygens_on_Si": 0.38, "share_of_its_oxygens_on_Hf": 0.12}, "Nb": {"effective_coordination_number": 5.11, "oxygen_bond_angstrom": 1.934, "share_of_its_oxygens_on_Si": 0.21, "share_of_its_oxygens_on_Hf": 0.55}}, "Si_O_Si_bridges": 43, "oxygens_on_one_Si": 10, "O_O_bonds": 0}, "structure_from_the_learned_potentials": {"cell_angstrom": [10.5, 10.5, 30.0], "elements": "O O O Si O Si Si Si O O O O O O Si O Si Si O O O O O O Si O Si O O Si Si Si O Si O O O Si Si O O O O O O O O Si O O O Si O Si O O O O O O Si O Si O Si O Si O Si O Si O O O O O O O Hf O O O O O O Hf Hf Hf O Hf O Hf O O Hf O O O O O O O O O O Hf O O Hf O O O O Hf O Hf Hf O O O O Hf O Hf O O Hf O O O Hf Hf O O Hf Hf Hf Hf O Hf Hf O O Hf O O O O Nb Nb O Nb O O O O O O O O O O Ge Nb O O O Nb O Nb Ge", "tags": "101000111111111001111000110001010101111100111011101011100000001001110000112112112122122211111222121211211222112211112222212112211111212222212221111111111111111111111111111", "positions_angstrom": [[4.25, 8.188, 11.199], [4.009, 0.845, 5.976], [6.059, 2.084, 16.094], [4.506, 9.771, 6.091], [3.148, 3.468, 6.443], [2.521, 4.906, 7.04], [3.401, 5.188, 10.007], [8.34, 2.977, 9.272], [3.077, 8.623, 13.544], [8.835, 6.834, 12.343], [7.353, 2.019, 18.58], [0.031, 10.068, 12.32], [2.472, 6.396, 10.505], [8.08, 9.428, 12.596], [2.036, 7.55, 14.167], [4.399, 2.02, 8.336], [7.486, 9.611, 6.282], [5.474, 1.548, 9.457], [5.832, 4.288, 20.902], [7.987, 4.05, 12.92], [2.591, 10.172, 11.382], [7.993, 0.663, 6.141], [10.472, 0.589, 6.525], [8.596, 8.468, 5.868], [3.715, 9.325, 12.217], [6.661, 7.491, 11.444], [9.773, 7.464, 6.424], [3.448, 8.718, 5.38], [9.188, 4.302, 8.553], [1.553, 3.667, 11.664], [3.411, 1.947, 7.038], [8.141, 8.125, 11.613], [0.634, 7.739, 5.534], [8.122, 2.555, 12.331], [2.069, 1.305, 7.696], [1.83, 8.469, 17.76], [1.303, 6.872, 12.894], [9.232, 10.37, 13.258], [1.095, 6.508, 11.324], [6.717, 2.64, 9.237], [2.666, 6.396, 6.332], [0.243, 10.16, 8.921], [8.698, 8.656, 10.158], [2.829, 3.838, 10.67], [0.544, 4.941, 11.368], [9.349, 5.873, 6.351], [5.834, 10.415, 9.577], [9.811, 8.459, 15.52], [0.428, 7.722, 10.493], [8.902, 1.745, 8.419], [4.737, 1.842, 10.872], [9.834, 4.478, 7.064], [4.868, 5.595, 10.606], [5.169, 1.415, 12.367], [8.713, 2.816, 10.834], [1.863, 9.152, 7.22], [10.144, 7.732, 8.001], [6.03, 9.548, 5.509], [9.42, 3.087, 6.259], [0.948, 4.583, 7.213], [9.185, 1.55, 6.819], [3.348, 5.159, 8.397], [5.338, 7.144, 10.626], [7.209, 9.273, 7.845], [2.166, 7.961, 6.105], [4.342, 2.238, 13.485], [10.151, 8.627, 9.38], [4.672, 9.284, 16.017], [1.078, 0.036, 7.581], [4.611, 9.432, 7.688], [5.838, 8.989, 8.643], [5.655, 7.423, 9.031], [1.052, 2.664, 15.607], [0.893, 8.205, 15.17], [1.736, 4.402, 24.568], [5.962, 6.078, 18.974], [8.592, 1.179, 20.932], [4.174, 0.893, 24.618], [9.933, 4.615, 19.033], [5.81, 7.87, 21.04], [1.771, 2.656, 22.611], [8.32, 4.331, 20.294], [1.734, 0.902, 24.564], [6.987, 7.897, 24.569], [0.519, 2.979, 18.832], [5.612, 4.397, 23.095], [0.364, 4.399, 23.093], [8.28, 6.146, 24.193], [8.633, 4.256, 17.419], [7.271, 2.537, 20.473], [4.912, 0.566, 17.987], [4.506, 4.64, 19.344], [9.054, 1.493, 13.17], [4.177, 4.395, 24.619], [5.612, 0.895, 23.096], [9.425, 0.898, 24.62], [3.089, 5.95, 18.616], [1.773, 9.647, 22.61], [9.912, 4.666, 14.516], [9.428, 4.397, 24.618], [8.938, 2.096, 16.081], [0.552, 7.837, 20.954], [9.744, 2.65, 22.803], [9.952, 9.685, 19.597], [8.483, 7.876, 20.623], [8.278, 9.645, 24.194], [9.748, 9.65, 22.805], [4.495, 2.645, 22.805], [7.878, 9.889, 20.704], [3.053, 4.569, 20.791], [7.022, 6.148, 22.609], [9.746, 6.148, 22.799], [8.484, 6.388, 18.72], [3.264, 9.881, 17.345], [6.766, 9.439, 19.128], [2.083, 6.382, 20.538], [8.277, 2.647, 24.195], [4.497, 9.644, 22.802], [7.023, 9.642, 22.612], [6.987, 4.399, 24.565], [1.736, 7.896, 24.562], [4.779, 9.399, 20.103], [1.773, 6.144, 22.606], [7.001, 5.451, 17.21], [2.965, 10.406, 19.43], [4.497, 6.145, 22.802], [0.361, 0.901, 23.095], [5.896, 0.672, 20.935], [0.995, 1.044, 20.989], [5.51, 4.055, 17.646], [1.466, 9.674, 20.485], [1.804, 2.864, 20.336], [9.428, 7.896, 24.615], [0.553, 4.489, 20.89], [0.364, 7.896, 23.09], [5.615, 7.895, 23.095], [3.028, 6.144, 24.191], [3.027, 2.647, 24.194], [4.177, 7.894, 24.619], [7.205, 6.23, 20.482], [3.028, 9.644, 24.193], [7.02, 2.646, 22.612], [6.984, 0.896, 24.565], [1.926, 6.566, 17.114], [0.547, 5.052, 17.019], [7.114, 5.35, 15.157], [0.971, 2.169, 11.396], [4.907, 10.332, 12.641], [6.119, 9.066, 17.181], [2.761, 2.535, 14.521], [3.605, 3.506, 15.896], [10.112, 3.61, 16.04], [3.54, 2.837, 18.93], [2.032, 3.733, 13.226], [9.67, 8.356, 17.17], [8.971, 7.225, 14.942], [2.714, 6.572, 15.28], [3.08, 8.139, 20.67], [4.552, 8.517, 18.362], [0.577, 6.422, 19.021], [9.44, 9.865, 14.793], [3.093, 1.137, 16.301], [7.516, 1.53, 16.903], [4.491, 2.277, 17.163], [1.963, 0.92, 13.802], [6.771, 7.423, 16.777], [6.725, 1.78, 12.423], [9.756, 7.884, 19.04], [7.466, 10.302, 16.672], [8.436, 5.666, 13.886], [1.387, 0.649, 12.183]]}, "structure_after_r2SCAN": {"cell_angstrom": [10.5, 10.5, 30.0], "elements": "O O O Si O Si Si Si O O O O O O Si O Si Si O O O O O O Si O Si O O Si Si Si O Si O O O Si Si O O O O O O O O Si O O O Si O Si O O O O O O Si O Si O Si O Si O Si O Si O O O O O O O Hf O O O O O O Hf Hf Hf O Hf O Hf O O Hf O O O O O O O O O O Hf O O Hf O O O O Hf O Hf Hf O O O O Hf O Hf O O Hf O O O Hf Hf O O Hf Hf Hf Hf O Hf Hf O O Hf O O O O Nb Nb O Nb O O O O O O O O O O Ge Nb O O O Nb O Nb Ge", "tags": "101000111111111001111000110001010101111100111011101011100000001001110000112112112122122211111222121211211222112211112222212112211111212222212221111111111111111111111111111", "positions_angstrom": [[4.363, 8.331, 11.184], [4.009, 0.845, 5.976], [6.548, 2.826, 15.928], [4.506, 9.771, 6.091], [3.148, 3.468, 6.443], [2.521, 4.906, 7.04], [3.476, 5.271, 9.992], [8.361, 3.001, 9.25], [3.273, 8.947, 13.5], [8.998, 7.074, 12.372], [7.771, 2.717, 18.462], [0.229, 10.238, 12.257], [2.581, 6.529, 10.435], [8.202, 9.622, 12.48], [2.315, 7.807, 14.09], [4.399, 2.02, 8.336], [7.486, 9.611, 6.282], [5.518, 1.575, 9.416], [6.266, 5.16, 20.733], [8.284, 4.214, 12.969], [2.798, 10.47, 11.394], [7.993, 0.663, 6.141], [10.472, 0.589, 6.525], [8.596, 8.468, 5.868], [3.921, 9.557, 12.148], [6.751, 7.55, 11.45], [9.773, 7.464, 6.424], [3.448, 8.718, 5.38], [9.188, 4.302, 8.553], [1.634, 3.849, 11.68], [3.411, 1.947, 7.038], [8.2, 8.265, 11.582], [0.634, 7.739, 5.534], [8.3, 2.728, 12.331], [2.069, 1.305, 7.696], [2.208, 9.245, 17.684], [1.552, 7.1, 12.857], [9.392, 10.52, 13.139], [1.245, 6.676, 11.313], [6.748, 2.671, 9.181], [2.666, 6.396, 6.332], [0.243, 10.16, 8.921], [8.725, 8.682, 10.102], [2.891, 3.943, 10.664], [0.645, 5.137, 11.396], [9.349, 5.873, 6.351], [5.846, 10.433, 9.565], [10.095, 8.693, 15.461], [0.511, 7.844, 10.491], [8.902, 1.745, 8.419], [4.864, 1.958, 10.841], [9.834, 4.478, 7.064], [4.926, 5.664, 10.652], [5.359, 1.578, 12.318], [8.78, 2.943, 10.799], [1.863, 9.152, 7.22], [10.144, 7.732, 8.001], [6.03, 9.548, 5.509], [9.42, 3.087, 6.259], [0.948, 4.583, 7.213], [9.185, 1.55, 6.819], [3.348, 5.159, 8.397], [5.404, 7.211, 10.648], [7.209, 9.273, 7.845], [2.166, 7.961, 6.105], [4.514, 2.4, 13.407], [10.181, 8.652, 9.355], [5.061, 9.915, 15.872], [1.078, 0.036, 7.581], [4.611, 9.432, 7.688], [5.838, 8.989, 8.643], [5.655, 7.423, 9.031], [1.57, 3.274, 15.789], [1.205, 8.454, 15.156], [2.215, 5.271, 24.387], [6.399, 6.845, 18.761], [9.054, 2.029, 20.791], [4.654, 1.762, 24.437], [10.341, 5.44, 18.942], [6.271, 8.711, 20.856], [2.25, 3.524, 22.43], [8.748, 5.138, 20.188], [2.214, 1.771, 24.384], [7.467, 8.766, 24.388], [0.923, 3.797, 18.643], [6.092, 5.265, 22.914], [0.843, 5.268, 22.912], [8.76, 7.014, 24.012], [9.025, 4.961, 17.34], [7.712, 3.355, 20.317], [5.382, 1.297, 17.79], [4.928, 5.434, 19.153], [9.21, 1.633, 13.13], [4.657, 5.264, 24.438], [6.091, 1.763, 22.915], [9.904, 1.767, 24.44], [3.521, 6.756, 18.445], [2.252, 10.516, 22.43], [10.266, 4.958, 14.462], [9.907, 5.266, 24.437], [9.445, 2.674, 16.12], [1.016, 8.694, 20.772], [10.223, 3.519, 22.622], [10.372, 10.506, 19.424], [8.931, 8.701, 20.502], [8.758, 10.514, 24.013], [10.228, 10.519, 22.624], [4.975, 3.514, 22.624], [8.363, 10.734, 20.504], [3.507, 5.396, 20.624], [7.502, 7.016, 22.428], [10.226, 7.016, 22.618], [8.938, 7.16, 18.637], [3.697, 10.57, 17.231], [7.236, 10.239, 18.951], [2.576, 7.229, 20.365], [8.757, 3.516, 24.014], [4.976, 10.513, 22.622], [7.503, 10.51, 22.431], [7.466, 5.268, 24.384], [2.216, 8.765, 24.381], [5.266, 10.267, 19.933], [2.253, 7.013, 22.425], [7.447, 6.167, 17.03], [3.447, 11.234, 19.273], [4.977, 7.014, 22.621], [0.841, 1.77, 22.914], [6.356, 1.537, 20.759], [1.463, 1.888, 20.796], [5.954, 4.769, 17.504], [1.934, 10.52, 20.294], [2.249, 3.695, 20.128], [9.908, 8.764, 24.434], [1.007, 5.306, 20.726], [0.844, 8.765, 22.909], [6.095, 8.763, 22.914], [3.508, 7.013, 24.01], [3.506, 3.515, 24.013], [4.656, 8.763, 24.438], [7.606, 7.053, 20.302], [3.508, 10.512, 24.012], [7.5, 3.514, 22.431], [7.464, 1.765, 24.384], [2.252, 7.31, 16.983], [0.89, 5.834, 16.923], [7.298, 5.775, 15.03], [1.028, 2.361, 11.454], [5.176, 10.482, 12.566], [6.533, 9.759, 17.004], [3.031, 2.859, 14.487], [4.107, 4.044, 15.597], [10.587, 4.192, 16.12], [3.939, 3.637, 18.734], [2.195, 3.986, 13.197], [10.055, 8.937, 17.077], [9.34, 7.346, 15.062], [3.102, 6.95, 15.215], [3.539, 8.992, 20.519], [5.017, 9.279, 18.255], [1.021, 7.203, 18.923], [9.624, 9.992, 14.648], [3.526, 1.742, 16.171], [7.93, 2.198, 16.806], [4.96, 3.034, 16.959], [2.055, 1.267, 13.856], [7.225, 8.132, 16.565], [6.879, 2.02, 12.426], [10.211, 8.67, 18.968], [7.853, 10.994, 16.465], [8.71, 5.869, 13.853], [1.553, 0.873, 12.235]]}, "run_times": ["melt and quench of 2 cells with the learned potential PET-MAD, 64 runs (171 atoms): 3,231 to 6,951 s each on 4 vCPUs (AMD EPYC).", "r²SCAN relaxation, 127 runs (171 atoms): 97 to 907 s each on 16 vCPUs (AMD EPYC, Intel Xeon).", "HSE06 single point, 4 runs (171 atoms): 388 to 1,281 s each on 16 vCPUs (AMD EPYC, Intel Xeon)."]}